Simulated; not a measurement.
{"formula": "ZrNiSn", "space_group": "F-43m", "property": "lattice thermal conductivity", "of": {"temperature_K": 300}, "method": {"name": "the phonons' Boltzmann equation with three-phonon, four-phonon and isotope scattering, and wave-like tunnelling between branches, on forces from r²SCAN", "program": "The DFT code, phono3py 4.13 and FourPhonon 1.3, with our own scripts for the force constants", "known_error": "In our test of r²SCAN near 300 K on 44 crystals that are bonded in three dimensions, it lay typically 13% above single crystals' measured values and 50% above polycrystals', and one in ten was off by a factor of 2."}, "notes": ["The crystal is taken as perfectly ordered, and any mixing of its elements on one kind of site, as in a solid solution, would usually lower the conductivity, and greatly if their masses differ widely.", "The conductivity is a mean over directions, for the perfect lattice as it is at 0 K, whether or not that survives to this temperature.", "The force constants were fitted to the forces in 78 randomly displaced supercells, with Born charges found by perturbation theory with r²SCAN.", "The strongest bonds set the cubic forces' share, which says little of a loosely held atom.", "The carriers' medians are weighted by the heat that each mode carries, and that of the free path needn't be the product of the other two. These medians follow whichever modes still carry the heat, so more scattering can raise them.", "Branches are counted from the lowest at each wavevector.", "The phonons' mesh has 4,913 wavevectors, and a listed mode's share of the heat is that of all its equivalent wavevectors together. The modes nearest Γ also stand for the longer waves that the mesh misses, so their shares, and those of the lowest frequencies, depend on the mesh.", "Tunnelling between branches is in the conductivity, and is left out of the shares of the heat and of the medians.", "The grains' walls are taken to scatter every phonon.", "Wavevectors q are in the reciprocal axes of the conventional cell.", "The values leave out spin–orbit coupling.", "The remaining notes are on the crystal's structure and ground state.", "In an intermetallic compound, boride, carbide or silicide of a transition metal, the gap in r²SCAN can be too wide as well as too narrow."], "caution": "The crystal's structure or ground state is in some doubt; see the notes after the results.", "structure": {"cell": {"a": 6.114}, "sites": [["Zr", "4a", 0, 0, 0], ["Ni", "4c", 0.25, 0.25, 0.25], ["Sn", "4b", 0.5, 0.5, 0.5]], "relaxed_in": "r²SCAN", "starting_structure": "a calculated one from the Materials Project"}, "values": {"conductivity_W_per_m_K": 18, "isotopically_pure_conductivity_W_per_m_K": 20, "conductivity_in_100_nm_grains_W_per_m_K": 11, "frequency_below_which_heat_is_carried_in_100_nm_grains_cm-1": {"50%": 110, "90%": 180}, "percent_of_heat_by_the_lowest_three_branches_in_100_nm_grains": 77, "lattice_thermal_diffusivity_mm2_per_s": 8.8, "isochoric_heat_capacity_MJ_per_m3_K": 2.04, "heat_carriers": {"median_free_path_nm": 47, "median_speed_km_per_s": 2.9, "median_lifetime_ps": 14, "percent_of_heat_capacity_that_carries_half_the_heat": 3.6}, "frequency_below_which_heat_is_carried_cm-1": {"50%": 91, "90%": 173}, "percent_of_heat_by_frequency_cm-1": {"0 to 20": 5, "20 to 40": 11, "40 to 60": 12, "60 to 80": 14, "80 to 100": 13, "100 to 120": 12, "120 to 140": 12, "140 to 160": 4, "160 to 180": 9, "180 to 200": 5, "over 200": 2}, "percent_of_heat_by_branch": {"1": 22, "2": 25, "3": 36, "4": 9, "5": 4, "6": 3, "7 to 9": 1}, "modes_that_carry_the_most_heat": [{"branch": 3, "at": "q = (1/17, 1/17, 1/17)", "equivalent_wavevectors": 8, "frequency_cm-1": 30, "speed_km_per_s": 5.4, "lifetime_ps": 130, "percent_of_heat": 4.6}, {"branch": 3, "at": "q = (3/17, 1/17, 1/17)", "equivalent_wavevectors": 24, "frequency_cm-1": 59, "speed_km_per_s": 5.4, "lifetime_ps": 34, "percent_of_heat": 2.5}, {"branch": 3, "at": "q = (2/17, 0, 0)", "equivalent_wavevectors": 6, "frequency_cm-1": 37, "speed_km_per_s": 5.6, "lifetime_ps": 64, "percent_of_heat": 1.7}, {"branch": 1, "at": "q = (1/17, 1/17, 1/17)", "equivalent_wavevectors": 8, "frequency_cm-1": 18, "speed_km_per_s": 3.3, "lifetime_ps": 130, "percent_of_heat": 1.7}, {"branch": 2, "at": "q = (1/17, 1/17, 1/17)", "equivalent_wavevectors": 8, "frequency_cm-1": 18, "speed_km_per_s": 3.3, "lifetime_ps": 130, "percent_of_heat": 1.7}, {"branch": 3, "at": "q = (2/17, 2/17, 0)", "equivalent_wavevectors": 12, "frequency_cm-1": 49, "speed_km_per_s": 5.3, "lifetime_ps": 41, "percent_of_heat": 1.6}, {"branch": 3, "at": "q = (3/17, 3/17, 1/17)", "equivalent_wavevectors": 24, "frequency_cm-1": 74, "speed_km_per_s": 5.0, "lifetime_ps": 26, "percent_of_heat": 1.5}, {"branch": 3, "at": "q = (4/17, 2/17, 0)", "equivalent_wavevectors": 24, "frequency_cm-1": 78, "speed_km_per_s": 5.1, "lifetime_ps": 23, "percent_of_heat": 1.4}], "heat_capacity_weighted_anharmonic_linewidth_percent_of_frequency": 0.53, "cubic_forces_at_classical_thermal_displacements_percent_of_harmonic": 12, "four_phonon_percent_of_heat_carrying_phonons_scattering": 4, "tunnelling_percent_of_conductivity": 1}, "measured": ["The measured thermal conductivity of the lattice is 18 W/(m K), at room temperature, on a single crystal (quoted by Gandi and Schwingenschlögl, Physical Chemistry Chemical Physics, 2016).", "Defects scatter too, so a real sample's value tends to lie below a perfect crystal's.", "Measured: thermal conductivity 8.8 W/(m K) (half-Heusler, 298 K).", "Measured: thermal conductivity 11.4 W/(m K) (half-Heusler, 298 K).", "Measured: thermal conductivity 17.2 W/(m K) (half-Heusler, 298 K, annealed one week)."], "ground_state": {"method": "r²SCAN", "program": "dft", "energy_above_hull_meV_per_atom": 0, "magnetic_order": "none"}, "notes_on_the_results": {"notes": ["The conductivity would be 5% higher without four-phonon scattering, and 2% lower in the relaxation-time approximation.", "Our own correction for the longest sound waves, which phono3py's mesh samples poorly, gives 6% of the conductivity.", "By the fitted force constants, the lowest optical mode at Γ is 196 cm⁻¹, with 55% of its kinetic energy on Sn and 35% on Zr; and the lowest mode of the waves that double the cell, at X, is 97 cm⁻¹, moving the atoms mostly along the wavevector, with 58% of its kinetic energy on Sn and 42% on Zr.", "A separate calculation of its harmonic spectrum, by frozen waves, found no imaginary mode at its own wavevectors.", "The remaining notes are on the crystal's structure and ground state.", "Learned potentials relaxed some other structures of this formula and put them higher, and DFT didn't calculate them, so one may still be lower."]}, "run_times": {"this_property": ["Drawing of randomly displaced supercells: 2 s on 4 vCPUs (Intel Xeon).", "r²SCAN single point, 76 runs: from 13 s (18 atoms, 24 k-points) to 2.3 min (27 atoms, 18 k-points) on 4 vCPUs, summing to 34 min.", "r²SCAN single point, 6 runs (30 atoms): from 13 s (3×3×3 k-mesh) to 22 s (36 k-points) on 16 vCPUs (AMD EPYC), summing to 1.7 min.", "r²SCAN DFPT permittivity and Born charges with their ground state (3 atoms, 7×7×7 k-mesh, further k-points of its own for the field's response): 9 s on 4 vCPUs (Intel Xeon Platinum 8488C).", "phono3py and FourPhonon, phonon Boltzmann transport with three-phonon scattering and randomly sampled four-phonon processes, after a fit of force constants to given forces (3 atoms, 4,913 three-phonon q-points): 86 s on 16 vCPUs (AMD EPYC).", "Together these used 3.1 vCPU-hours."]}}